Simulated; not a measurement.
{"what": "The passage of one Ag atom through monolayer 1H-MoS₂ with no defect, at 2% biaxial tension.", "series": ["Metals through monolayer 1H-MoS₂ with no defect, at 2% biaxial tension (the metal changes)", "Ag through monolayer 1H-MoS₂ with no defect, under biaxial tension (the strain changes)"], "method": "Plane-wave PAW DFT in our DFT code, with a smooth cutoff about 450 eV, Gaussian smearing of 0.01 eV, a dipole correction and a search for lower electronic states at each minimum and top. Structures, and every value that names no other method, are from r²SCAN+rVV10 on Γ alone, at its own lattice constant. The values of HSE06+rVV10, rev-vdW-DF2, RPBE are single points at those structures, and not their own minima or saddles. HSE06's rVV10 has our DFT code's own fitted damping. RPBE has no dispersion. Each value under energies includes the change that r²SCAN+rVV10 gave on a Γ-centred 3×3 k-mesh. The periodic cell is neutral, with one guest, and the sheet free-standing, with no substrate, metal film or field. Energies are static, with no zero-point or thermal terms, and with collinear spin and no spin–orbit coupling.", "search": "The learned potential PET-MAD-S 1.6 proposed the structures: it dropped the atom on up to ten spots of each face (or of one, where they're alike) and put it at 16 random places in the sheet, all within 2.5 Å of the cell's middle, and relaxed 8 ways through, of which 1 had its minima relaxed in DFT. The minima and tops given here were then relaxed in r²SCAN+rVV10, with every atom free and the cell fixed, the tops by a climbing elastic band. The atom was also dropped on any of the usual sites that those lacked in r²SCAN+rVV10 itself. The path is the lowest over all those hops, which may be joined through copies by symmetry. Hops that looked far lower than the highest weren't climbed. No path was tried on which the atom stays behind in place of one of the sheet's, so a lower route may exist. The landings and the path were chosen on the coarser k-mesh. In choosing the deepest minimum, one more within 0.15 eV of the lowest was also compared on the finer one.", "lab_check": "The barriers are unchecked, as we found no measured one for a metal's passage through a known opening. Against related measurements, mostly on supported sheets or bulk crystals, r²SCAN+rVV10 missed two of our marks. Taking a top under the free atom's energy plus 0.3 eV as passable, it gave 4 of 5 reported outcomes (3 of them inferred with DFT's help), but not the only one that was blocked, Au at bilayer silica. For K on graphene it gave a binding 46% (0.46 eV) stronger, and a height just over 7% lower, than those on graphite, against marks of 25% and 7%. It met our marks on 6 bond lengths in graphene's holes (1.2% off on average; 4 are EXAFS fits of N-doped carbon powders) and on adatoms' sites and magnetism (5 of 6 right, but not Co's site).", "known_errors": "The search can miss a lower path or minimum. A second one, with other random starts and twice the effort, moved 5 of 58 random cases' barriers by over 0.1 eV: one down by 0.4 eV (53%), and four up by 8 to 14%. Another learned potential led DFT to a barrier over 0.1 eV lower in 2 of 27 (by 4 to 5%), and to such a deeper minimum in 1 of 28 (by 7% of its binding). Cells about twice as large moved 10 barriers by 0.05 eV on average (1.5% of their mean, but 45% of the smallest), and their binding energies by up to 7%, though the cases that depend most on the k-mesh weren't among them. In 4 cases VASP, on the same structures, differed by up to 0.02 eV in the barrier (at most 8%) and up to 0.13 eV in the binding energy (29% of that one).", "definitions": "A minimum counts if the guest has pulled none of the sheet's atoms from its place, or else only where no other was found. A landing is the lowest such one that an atom dropped from that side relaxed into, which can lie within the sheet, or at which the proposed paths stopped at over 2.1 Å from the middle on that side, if the way from there has the same top. A barrier is the path's top over that landing, so it leaves out the energy to get away again afterwards. The binding energy is the free atom's and the empty sheet's, less that of the deepest minimum that counts, which needn't lie on the path. A height is over the sheet's middle plane, as that lies about the atom. The solid metal is fcc Ag.", "empty_sheet": {"cell": "Mo27S54", "unstrained_lattice_constant_A": 3.172, "faces_are_alike": true, "widest_straight_channel_radius_to_the_nuclei_A": 1.87, "cell_moment_muB": {"r²SCAN+rVV10": 0.0, "HSE06+rVV10": 0.0, "rev-vdW-DF2": 0.0, "RPBE": 0.0}, "highest_filled_and_lowest_empty_level_from_the_upper_vacuum_eV": {"r²SCAN+rVV10": [-6.02, -4.72], "HSE06+rVV10": [-6.33, -4.63]}}, "free_atom_moment_muB": {"r²SCAN+rVV10": 1.0, "HSE06+rVV10": 1.0, "rev-vdW-DF2": 1.0, "RPBE": 1.0}, "energies": {"barrier_from_above_eV": {"r²SCAN+rVV10": 4.72, "HSE06+rVV10": 4.43, "rev-vdW-DF2": 4.71, "RPBE": 5.2}, "binding_energy_eV": {"r²SCAN+rVV10": 0.89, "HSE06+rVV10": 0.81, "rev-vdW-DF2": 0.67, "RPBE": 0.08}, "top_over_the_free_atom_eV": {"r²SCAN+rVV10": 3.85, "HSE06+rVV10": 3.57, "rev-vdW-DF2": 4.15, "RPBE": 5.27}, "top_over_the_deepest_minimum_eV": {"r²SCAN+rVV10": 4.75, "HSE06+rVV10": 4.39, "rev-vdW-DF2": 4.82, "RPBE": 5.36}, "deepest_minimum_over_the_solid_metal_eV": {"r²SCAN+rVV10": 2.27}, "top_over_the_solid_metal_eV": {"r²SCAN+rVV10": 7.02}}, "agreement": {"barrier_from_above": "The 4 functionals span 0.77 eV (16% of r²SCAN+rVV10's value), and agree on the sign.", "binding_energy": "The 4 functionals span 0.81 eV (91% of r²SCAN+rVV10's value), and agree on the sign.", "top_over_the_free_atom": "The 4 functionals span 1.70 eV (44% of r²SCAN+rVV10's value), and agree on the sign."}, "rates": {"about": "log₁₀ of the passages a second of an atom at the upper landing, by Arrhenius's law with an assumed, and not calculated, attempt frequency of 10¹³ per second. It leaves out getting away on the far side, and the atom's leaving by easier ways.", "at_100_C": {"r²SCAN+rVV10": -50.7, "HSE06+rVV10": -46.8, "rev-vdW-DF2": -50.6, "RPBE": -57.2, "spread_in_decades": 10.4}, "at_400_C": {"r²SCAN+rVV10": -22.3, "HSE06+rVV10": -20.2, "rev-vdW-DF2": -22.3, "RPBE": -25.9, "spread_in_decades": 5.8}}, "landing_from_above": {"height_A": 3.29, "nearest_neighbours_A": {"S": [2.59, 2.59, 2.6], "Mo": [3.3]}, "guest_hirshfeld_moment_muB": 0.09, "guest_bader_charge_e": 0.51, "largest_move_of_a_sheet_atom_A": 0.04, "cell_moment_muB": {"r²SCAN+rVV10": 1.0, "HSE06+rVV10": 1.0, "rev-vdW-DF2": 1.0, "RPBE": 1.0}, "about_the_moments": "On the finer k-mesh r²SCAN+rVV10 gives the cell 0.78 μB, so these moments, and the splitting of any levels, come partly from the coarser one.", "highest_filled_and_lowest_empty_level_from_the_upper_vacuum_eV": {"r²SCAN+rVV10": [-4.44, -4.35], "HSE06+rVV10": [-4.53, -4.21]}}, "deepest_minimum": {"height_A": 3.45, "nearest_neighbours_A": {"S": [2.65, 2.68, 2.68]}, "guest_hirshfeld_moment_muB": 0.24, "guest_bader_charge_e": 0.41, "largest_move_of_a_sheet_atom_A": 0.03, "cell_moment_muB": {"r²SCAN+rVV10": 1.0, "HSE06+rVV10": 1.0, "rev-vdW-DF2": 1.0, "RPBE": 1.0}, "highest_filled_and_lowest_empty_level_from_the_upper_vacuum_eV": {"r²SCAN+rVV10": [-4.49, -4.43], "HSE06+rVV10": [-4.45, -4.22]}}, "top_of_the_path": {"height_A": 0.0, "nearest_neighbours_A": {"S": [2.4, 2.4, 2.68, 2.69], "Mo": [2.49, 2.63, 2.92, 3.04]}, "guest_hirshfeld_moment_muB": 0.04, "guest_bader_charge_e": 0.21, "sheet_bonds_opened": ["Mo–S from 2.42 to 4.38 Å", "Mo–S from 2.42 to 4.38 Å"], "sheet_bonds_made": ["Mo–S from 4.04 to 2.50 Å", "Mo–S from 4.04 to 2.50 Å"], "largest_move_of_a_sheet_atom_A": 1.63, "cell_moment_muB": {"r²SCAN+rVV10": 1.0, "HSE06+rVV10": 1.0, "rev-vdW-DF2": 1.0, "RPBE": 1.0}, "highest_filled_and_lowest_empty_level_from_the_upper_vacuum_eV": {"r²SCAN+rVV10": [-5.69, -5.19], "HSE06+rVV10": [-6.03, -5.08]}, "energy_of_bending_the_sheet_alone_eV": 6.41}, "path": {"about": "From above to below, in r²SCAN+rVV10, without the finer mesh. Energies count from the landing from above, and the images' include the smearing's entropy.", "steps": [{"minimum_eV": 0.0, "height_A": 3.29, "nearest_neighbours_A": {"S": [2.59, 2.59, 2.6], "Mo": [3.3]}}, {"hop": "not climbed, as it looked far lower than the highest"}, {"minimum_eV": 0.02, "height_A": 3.45, "nearest_neighbours_A": {"S": [2.65, 2.68, 2.68]}}, {"hop": "climbed", "top_eV": 4.72, "images_height_A": [3.45, 3.25, 2.45, 1.21, 0.0, -1.11, -2.36, -3.27, -3.45], "images_eV": [0.02, 0.0, 2.77, 4.33, 4.72, 4.36, 2.85, 0.0, 0.02], "images_cell_moment_muB": [1.0, 1.0, 1.0, 1.0, 1.0, 1.0, 1.0, 1.0, 1.0]}, {"minimum_eV": 0.02, "height_A": -3.45, "nearest_neighbours_A": {"S": [2.65, 2.68, 2.68]}}, {"hop": "not climbed, as it looked far lower than the highest"}, {"minimum_eV": 0.0, "height_A": -3.29, "nearest_neighbours_A": {"S": [2.59, 2.59, 2.6], "Mo": [3.3]}}]}, "structures": {"about": "Cartesian positions in Å, from r²SCAN+rVV10, of the guest and of 24 of the sheet's atoms about its way.", "cell": [[14.561, 8.407, 0.0], [-14.561, 8.407, 0.0], [0.0, 0.0, 17.0]], "empty": ["Mo 3.24 1.87 0.00", "Mo 0.00 1.87 0.00", "S 1.62 0.93 1.54", "S 1.62 0.93 -1.54", "S 0.00 3.74 1.54", "S 0.00 3.74 -1.54", "Mo -3.24 -3.74 0.00", "S -1.62 -4.67 1.54", "S -1.62 -4.67 -1.54", "Mo 0.00 -3.74 0.00", "S 1.62 -4.67 1.54", "S 1.62 -4.67 -1.54", "Mo -1.62 -0.93 0.00", "S 0.00 -1.87 1.54", "S 0.00 -1.87 -1.54", "Mo 1.62 -0.93 0.00", "S 3.24 -1.87 1.54", "S 3.24 -1.87 -1.54", "Mo -4.85 -0.93 0.00", "S -3.24 -1.87 1.54", "S -3.24 -1.87 -1.54", "Mo -3.24 1.87 0.00", "S -1.62 0.93 1.54", "S -1.62 0.93 -1.54"], "landing_from_above": ["Ag -1.61 -0.93 3.29", "Mo 3.24 1.87 0.00", "Mo 0.03 1.88 0.00", "S 1.63 0.94 1.54", "S 1.63 0.94 -1.54", "S 0.01 3.75 1.53", "S 0.01 3.74 -1.54", "Mo -3.23 -3.76 0.00", "S -1.62 -4.69 1.54", "S -1.62 -4.68 -1.54", "Mo 0.00 -3.76 0.00", "S 1.62 -4.68 1.53", "S 1.62 -4.68 -1.54", "Mo -1.62 -0.93 0.00", "S 0.03 -1.89 1.53", "S 0.01 -1.87 -1.52", "Mo 1.64 -0.92 0.00", "S 3.25 -1.87 1.53", "S 3.24 -1.86 -1.54", "Mo -4.88 -0.92 0.00", "S -3.27 -1.89 1.53", "S -3.25 -1.87 -1.52", "Mo -3.26 1.88 0.00", "S -1.62 0.97 1.53", "S -1.62 0.94 -1.52"], "deepest_minimum": ["Ag -0.02 0.01 3.45", "Mo 3.24 1.88 0.01", "Mo 0.01 1.87 0.00", "S 1.62 0.93 1.54", "S 1.62 0.94 -1.53", "S 0.00 3.74 1.54", "S 0.00 3.74 -1.53", "Mo -3.23 -3.74 0.00", "S -1.62 -4.69 1.54", "S -1.62 -4.68 -1.54", "Mo -0.01 -3.75 0.00", "S 1.62 -4.68 1.53", "S 1.61 -4.67 -1.53", "Mo -1.61 -0.94 0.00", "S 0.00 -1.87 1.54", "S 0.00 -1.88 -1.53", "Mo 1.63 -0.94 0.00", "S 3.24 -1.87 1.54", "S 3.24 -1.87 -1.54", "Mo -4.86 -0.93 0.00", "S -3.24 -1.87 1.54", "S -3.23 -1.87 -1.53", "Mo -3.26 1.88 -0.01", "S -1.61 0.93 1.55", "S -1.62 0.94 -1.53"], "top_of_the_path": ["Ag -0.67 -0.86 0.00", "Mo 3.26 1.83 0.00", "Mo 0.04 1.98 0.00", "S 1.66 0.88 1.50", "S 1.66 0.88 -1.50", "S 0.00 3.80 1.55", "S 0.00 3.80 -1.55", "Mo -3.32 -3.72 0.00", "S -1.58 -4.56 1.51", "S -1.58 -4.56 -1.51", "Mo 0.19 -3.78 0.00", "S 1.76 -4.75 1.53", "S 1.76 -4.75 -1.53", "Mo -3.08 -0.22 0.00", "S 0.51 -2.09 1.68", "S 0.51 -2.08 -1.68", "Mo 1.95 -1.08 0.00", "S 3.50 -1.97 1.57", "S 3.50 -1.97 -1.57", "Mo -5.33 -1.21 0.00", "S -3.59 -1.93 1.59", "S -3.59 -1.93 -1.59", "Mo -3.20 2.27 0.00", "S -1.68 1.10 1.54", "S -1.68 1.10 -1.54"]}, "run_times": ["relaxation with r²SCAN+rVV10 in our DFT code (3 atoms): 6 s on 8 vCPUs (AMD EPYC).", "starting structures, relaxed by the learned potential PET-MAD-S 1.6 (81 atoms): 57 s on 4 vCPUs (AMD EPYC).", "r²SCAN+rVV10 relaxations in our DFT code, with searches for lower electronic states, 7 runs (81 to 82 atoms): 134 to 517 s each on 16 vCPUs (AMD EPYC, AMD EPYC 9755, Intel Xeon).", "a search for resting places and paths, by the learned potential PET-MAD-S 1.6 (82 atoms): 818 s on 8 vCPUs (AMD EPYC).", "r²SCAN+rVV10 climbing elastic band in our DFT code, with a search for lower electronic states at its top (82 atoms): 2,494 s on 16 vCPUs (Intel Xeon).", "single points in our DFT code, with searches for lower electronic states, by r²SCAN+rVV10, rev-vdW-DF2, RPBE, 5 runs (1 to 82 atoms): 30 to 1,051 s each on 16 vCPUs (AMD EPYC, AMD EPYC 9755, Intel Xeon).", "HSE06+rVV10 single point in our DFT code, started from r²SCAN+rVV10's, with searches for lower electronic states, 2 runs (82 atoms): 2,083 to 3,135 s each on 16 vCPUs (AMD EPYC, Intel Xeon).", "HSE06+rVV10 single point in our DFT code, started from r²SCAN+rVV10's, with searches for lower electronic states, 2 runs (1 to 82 atoms): 14 to 91 s each on one H100.", "single points in our DFT code, with searches for lower electronic states, by r²SCAN+rVV10 (81 atoms): 383 s on 16 vCPUs (Intel Xeon).", "HSE06+rVV10 single point in our DFT code, started from r²SCAN+rVV10's, with searches for lower electronic states (81 atoms): 37 s on one H200.", "r²SCAN+rVV10 relaxation of the solid metal in our DFT code (1 atoms): 7 s on 8 vCPUs (AMD EPYC)."]}